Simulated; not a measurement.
{"formula": "La2Ni4GaP3", "space_group": "P-4m2", "property": "surface energy and work function", "of": {"face": "(0 0 1)", "terminations": ["half a plane of Ni, with La at 1.23 Å beneath it as cut", "half a plane of Ni, with GaP at 1.21 Å beneath it as cut"]}, "method": {"name": "r²SCAN on a slab", "program": "dft", "known_error": "In our r²SCAN tests, work functions were 0.2 eV too low on average and up to 0.7 (37 faces of 16 crystals), and five elements' mean surface energies within 21% of measurement; compounds' are untested."}, "notes": ["The slab has no spin, so any moment that Ni would take up at the face is left out.", "The surface stress is rough: in our test on one face of a metal, it went from 0.8 to 1.9 N/m with the mesh and the thickness.", "The cut leaves half of one plane on each side, and a face that ends in a whole plane can have very different values.", "The cut breaks 12.2 La–Ga (3.17 Å), 12.2 La–Ni (3.12 Å), 12.2 La–P (3.17 Å), 9.1 Ni–P (2.35 to 2.36 Å) and 6.1 Ni–Ga (2.36 Å) bonds per nm², for the two new faces together.", "The slab's two sides differ, so its energy and stress are their means, and any pair of numbers is in the order of the terminations.", "The slab is bare and stoichiometric. A learned potential (PET-OMat) chose its cut and starting positions, from which r²SCAN relaxed it, with its middle held. A reconstruction may have been missed, and no other thickness was tried."], "values": {"mean_surface_energy_J_per_m2": 1.57, "work_function_eV": [3.47, 4.54], "mean_tensile_surface_stress_averaged_over_directions_N_per_m": 2.5, "outer_atoms_move_out_from_slab_middle_A": [{"Ni": -0.35}, {"Ni": -0.74}]}, "structure": {"cell": {"a": 4.057, "c": 9.522}, "sites": [["La", "2g", 0, 0.5, 0.2438], ["Ni", "1a", 0, 0, 0], ["Ni", "1b", 0.5, 0.5, 0], ["Ni", "2g", 0, 0.5, 0.6271], ["Ga", "1c", 0.5, 0.5, 0.5], ["P", "1d", 0, 0, 0.5], ["P", "2g", 0, 0.5, 0.8742]], "relaxed_in": "r²SCAN", "starting_structure": "a calculated one from the Alexandria database", "slab": {"atoms": 40, "thickness_A": 19.0, "surface_cell": {"a": 5.74, "b": 5.74, "gamma": 90.0}}}, "ground_state": {"method": "r²SCAN", "program": "dft", "energy_above_hull_meV_per_atom": 54, "magnetic_order": "none"}, "notes_on_the_results": {"notes": ["Another cut of this face gives 1.53 J/m², as the mean of its two sides."]}, "run_times": {"this_property": ["The learned potential PET-OMat, first guess at the structure, which DFT may not use (10 atoms): 7 s on 4 vCPUs (AMD EPYC).", "The learned potential PET-OMat, screening and relaxations of candidate slabs, 3 runs (at most 112 atoms): from 30 s (1 face) to 3.8 min (13 faces) on 16 vCPUs, summing to 5.4 min.", "r²SCAN relaxation in a fixed cell, 4 runs (cell with vacuum): from 36 s (40 atoms, 49 k-points, 5 steps) to 2.4 min (50 atoms, 28 k-points, 6 steps) on 16 vCPUs, summing to 4.9 min.", "r²SCAN single point, 8 runs: from 21 s (10 atoms, 1,372 k-points) to 3.0 min (50 atoms, 50 k-points, cell with vacuum) on 16 vCPUs (Intel Xeon), summing to 9.5 min.", "Together these used 5.3 vCPU-hours.", "These runs were for 4 cuts of its faces together."]}}